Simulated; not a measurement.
{"formula": "Sr3Al3N5", "space_group": "P-1", "property": "orbital make-up of the electronic states", "method": {"name": "r²SCAN, with Löwdin's projections of the states", "program": "our DFT code", "known_error": "In our tests on 61 crystals, our DFT code and VASP agreed within 0.05 eV on a centre and 1 point on a share nine times in ten, but another choice of orbitals often changes a share by 10 to 60% of itself, and typically moves a centre by 0.1 eV, or by 0.3 for an early metal's d and 0.7 for a metal's p."}, "notes": ["Our DFT code projects the states on free atoms' orbitals, made orthogonal by Löwdin's method, and our own script averages over energy, so counts and shares are approximate.", "A shell's centre is the mean energy of the middle 80% of its filled states, over all its element's atoms, and its marks are the means around their 10% and 90% points. Its count includes its share of the bonds, so a formally empty shell has one too.", "What a shell has below the lowest energy that is counted, as in the 2s bands of N, O and F, is left out, so its count can be short.", "Energies are from the valence-band top, and states are counted down to −12 eV. A shell may have gaps between its marks, so its centre is a mean and needn't be a level. Weight in a distant band can pull a mark far out, and the centre too.", "The shares of the highest filled and the lowest empty state are means over any states that are degenerate with them. Those within 0.3 eV can differ, since a flatter band nearby can outweigh that state.", "The empty d shell of Sr is projected on for the shares, and not for the counts.", "The d shell of Sr is wide enough to take in part of the neighbours' states, so its weight in the filled states can be too high.", "The remaining notes are on the crystal's structure and ground state.", "The gap in r²SCAN is typically 20 to 30% too narrow, by our tests."], "caution": "Some of these results are doubtful; see the notes after them.", "values": {"filled_shells": {"Al 3p": {"electrons_per_atom": 0.9, "centre_eV": -2.76, "lower_mark_eV": -4.4, "upper_mark_eV": -1.3}, "N 2p": {"electrons_per_atom": 4.7, "centre_eV": -1.8, "lower_mark_eV": -4.2, "upper_mark_eV": -0.4}}, "shares_within_0.3_eV_of_the_valence_band_top_percent": {"N 2p": 86, "Sr 4d": 8, "Al 3p": 1, "the rest": 5}, "shares_within_0.3_eV_of_the_conduction_band_bottom_percent": {"Sr 4d": 20, "N 2p": 8, "Al 3p": 1, "the rest": 71}, "shares_of_the_highest_filled_state_percent": {"N 2p": 89, "Sr 4d": 5, "Al 3p": 1, "the rest": 5}, "shares_of_the_lowest_empty_state_percent": {"Sr 4d": 16, "N 2p": 4, "Al 3p": 1, "the rest": 79}}, "structure": {"cell": {"a": 5.729, "b": 7.249, "c": 8.57, "alpha": 108.91, "beta": 102.72, "gamma": 96.12}, "sites": [["Sr", "2i", 0.1638, 0.1556, 0.2083], ["Sr", "2i", 0.1693, 0.3582, 0.8787], ["Sr", "2i", 0.3115, 0.9229, 0.6085], ["Al", "2i", 0.2006, 0.4615, 0.5758], ["Al", "2i", 0.3891, 0.6144, 0.2912], ["Al", "2i", 0.4104, 0.8178, 0.9735], ["N", "2i", 0.1236, 0.5516, 0.387], ["N", "2i", 0.2706, 0.0194, 0.9111], ["N", "2i", 0.2815, 0.7197, 0.1213], ["N", "2i", 0.3249, 0.225, 0.5317], ["N", "2i", 0.4487, 0.6081, 0.7818]], "relaxed_in": "r²SCAN", "starting_structure": "a calculated one from the Materials Project"}, "ground_state": {"method": "r²SCAN", "program": "our DFT code", "energy_above_hull_meV_per_atom": 0, "magnetic_order": "none"}, "notes_on_the_results": {"notes": ["The rest of the states lies in shells that aren't named, such as most elements' outer s, or in no orbital, as between the atoms. At the conduction-band bottom it is so large that the named shells are a poor description. Most metals' empty p shells aren't projected on, so their neighbours' counts and shares take in part of that weight."]}, "run_times": {"this_property": ["Our DFT code, r²SCAN single point with density of states, 2 runs (22 atoms, 80 k-points, 630-point k-mesh for the density of states): 58 to 59 s each on 16 vCPUs (AMD EPYC).", "Of these, the runs added for the analysis of the shells (methods run: r²SCAN) used 16 vCPU-minutes.", "Of these, the runs added for the analysis of the band edges (methods run: r²SCAN) used 15 vCPU-minutes.", "A calculation may also rest on runs that weren't added for it."]}}